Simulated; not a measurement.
{"formula": "Ca2Pt6GeP", "space_group": "Pmmn", "property": "Bader charges", "method": {"name": "r²SCAN, with Bader's analysis of the density", "program": "our DFT code", "known_error": "In our tests on over 100 crystals, our DFT code's and VASP's mean charges of an element differed by 0.01 e in the median, and by about 0.3 e at most, in perchlorates, where our DFT code's match a calculation with all the electrons."}, "notes": ["Sites are numbered by element in the order of the structure's list, and are given only where an element's atoms differ by 0.05 e or more.", "A Bader charge is not an oxidation state: in a salt it's usually smaller, and in an alloy it also counts how the atoms share the space.", "Our own script averages the atoms' charges, and gives any maximum of the density on a bond between two like atoms of a non-metal or metalloid to those atoms.", "Electrons between the atoms, as in an electride, count as an atom's unless the density has a maximum there.", "The values leave out spin–orbit coupling."], "structure": {"origin_choice": 2, "cell": {"a": 5.558, "b": 8.513, "c": 8.039}, "sites": [["Ca", "4e", 0.25, 0.5142, 0.2235], ["Pt", "4e", 0.25, 0.5029, 0.6186], ["Pt", "4f", 0.0019, 0.25, 0.5043], ["Pt", "4f", 0.0052, 0.25, 0.0287], ["Ge", "2a", 0.25, 0.25, 0.7729], ["P", "2b", 0.25, 0.75, 0.7477]], "relaxed_in": "r²SCAN", "starting_structure": "a calculated one from the Alexandria database"}, "values": {"mean_charges_e": {"Ca": 1.49, "Pt": -0.61, "Ge": 0.49, "P": 0.19}, "charges_of_unlike_sites_e": {"Pt1": -0.55, "Pt2": -0.45, "Pt3": -0.83}, "mean_basin_volumes_Å3": {"Ca": 13.3, "Pt": 22.6, "Ge": 14.8, "P": 13.0}}, "ground_state": {"method": "r²SCAN", "program": "our DFT code", "energy_above_hull_meV_per_atom": 60, "magnetic_order": "none"}, "run_times": {"this_property": ["Our DFT code, r²SCAN single point with Bader charges (20 atoms, 250 k-points): 17 s on 16 vCPUs (AMD EPYC)."]}}